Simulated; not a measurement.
{"material": "amorphous Sn₇₉Si₁₄Ga₇ oxide", "family": "amorphous oxide semiconductors", "design": {"base": "Sn", "second": "Si", "second_percent": 14, "third": "Ga", "third_percent": 7, "fourth": null, "fourth_percent": 0}, "nominal_atomic_percent": {"Ga": 2.36, "O": 66.27, "Si": 4.72, "Sn": 26.64}, "method": "The learned potential PET-MAD-S 1.6 cooled 6 melts of about 101 atoms (starting temperature 3300 to 3700 K) at 73 to 220 K/ps, with its pressure corrected to DFT's, to 45% of their starting temperature, and then to 300 K in a few ps. r²SCAN+rVV10 then relaxed each glass's atoms and volume at 0 K. Springs kept the hot anions from pairing. So fast a quench leaves more disorder than a real glass has, and the composition may really crystallise or unmix. VASP then calculated the cells in r²SCAN+rVV10 at one k-point, without spin. A cell counts as relaxed if no force is over 0.15 eV/Å. A learned potential proposes how the ions follow a strain or a field, and directions in which it slides are pinned. That can leave one cell's modulus a fifth too high. The moduli are Voigt's averages, an upper bound. Neighbours are counted within 1.32 times the cation's usual distance to its three nearest anions, and their means are over the cations. The mean bond length averages each kind of bond's median. The formation energy is from the elements' crystals and molecules, whose runs had their own cutoff and k-meshes, with no correction. The electrons' responses are plain r²SCAN's. ε∞ is from our DFT code, by perturbation theory on a 3×3×3 mesh, with the cells as VASP had relaxed them. The ions' part of κ is VASP's, with Born charges from a finite field at one k-point. The spectrum is VASP's, of independent electrons on a 3×3×3 mesh, with the empty bands raised by HSE06's shift. Tauc's line is fitted where α is 30,000 to 200,000 per cm, and no gap is given where it ends well below the cells' lowest transitions. The index is at 633 nm, from our DFT code's ε∞, with that spectrum's dispersion.", "check_against_measurements": {"summary": "Against measurements on dense films and bulk glasses of oxides and oxynitrides, this method's mean error, and its root-mean-square error in a change, were: density 1% low and 5% (45 cases); Young's modulus 18% low and 21% (29 cases); index 1% high and 3% (34 cases); dielectric constant κ 3% low and 37% (76 cases); Tauc gap 13% low and 23% (31 cases, and 1 with no value). Over amorphous materials of all sorts, they were 1% high and 2% for 50 bond lengths, and 1% high and 13% for 53 coordination numbers. No formation energy or thermal conductivity was compared. Those cases had ε∞ from VASP's finite field at one k-point, so the index and κ with our DFT code's ε∞ haven't been compared with measurements.", "properties": {"density": {"bar": "met", "least_change_taken_as_resolved": "12%"}, "Young's modulus": {"bar": "missed, with an error in a change of 21% (23% among films), against a bar of 11% and 64% for predicting no change", "least_change_taken_as_resolved": "26%"}, "refractive index": {"bar": "missed, with an error in a change of 4.1% among films, against a bar of 3.5% and 19% for predicting no change", "least_change_taken_as_resolved": "7%"}, "dielectric constant κ": {"bar": "missed, with an error in a change of 37% (45% among films), against a bar of 15% and 90% for predicting no change", "least_change_taken_as_resolved": "57%"}, "mean bond length": {"bar": "missed, with an error in a change of 2.7% among films, against a bar of 2% and 22% for predicting no change", "least_change_taken_as_resolved": "4%"}, "mean coordination number": {"bar": "missed, with an error in a change of 13% (15% among films), against a bar of 10% and 69% for predicting no change", "least_change_taken_as_resolved": "17%"}}}, "density_g_per_cm3": {"mean": 5.832, "standard_error": 0.068, "cells": 6}, "youngs_modulus_gpa": {"mean": 108.037, "standard_error": 5.281, "cells": 6}, "refractive_index": {"mean": 2.024, "standard_error": 0.018, "cells": 4}, "static_dielectric_constant": {"mean": 13.731, "standard_error": 0.803, "cells": 4}, "tauc_gap_ev": {"mean": 2.519, "standard_error": 0.052, "cells": 4}, "mean_coordination": {"mean": 5.451, "standard_error": 0.041, "cells": 6}, "mean_bond_length_angstrom": {"mean": 2.009, "standard_error": 0.004, "cells": 6}, "formation_energy_ev_per_atom": {"mean": -1.886, "standard_error": 0.007, "cells": 6}, "reuss_lower_bound_on_youngs_modulus_gpa": 94.653, "neighbours": {"Ga": {"O": {"number": 4.714, "median_distance_angstrom": 1.912}}, "O": {"Ga": {"number": 0.165, "median_distance_angstrom": 1.912}, "Si": {"number": 0.294, "median_distance_angstrom": 1.635}, "Sn": {"number": 2.314, "median_distance_angstrom": 2.063}}, "Si": {"O": {"number": 4.069, "median_distance_angstrom": 1.635}}, "Sn": {"O": {"number": 5.764, "median_distance_angstrom": 2.063}}}, "spectrum": {"note": "Near and below the gap it includes the defect states that so fast a quench leaves.", "photon_energy_ev": [1.5, 2.0, 2.5, 3.0, 3.5, 4.0, 4.5, 5.0, 5.5], "epsilon_2": [0.0, 0.0, 0.01, 0.113, 0.364, 0.643, 0.915, 1.139, 1.386]}, "notes_on_the_results": {"remarks": ["1 of the 6 melts showed Bragg peaks at first, and ended amorphous only when cooled again, faster.", "HSE06's highest filled and lowest empty levels at Γ, which may be a defect's, lie 2.14, 2.32, 2.53, 2.60 eV apart in the cells. It puts the six levels on each side of the gap 1.14 eV further apart, on average, than r²SCAN does.", "Tauc's line is fitted to the cells' mean r²SCAN spectrum of independent electrons, raised by that much, where α is 30,000 to 200,000 cm⁻¹. α first reaches 10,000 cm⁻¹ at 3.05 eV and 100,000 cm⁻¹ at 4.55 eV.", "The cells' own indices are 2.061, 1.977, 2.019, 2.038, and those cells' mean density is 5.852 g/cm³."]}, "run_times": ["r²SCAN response to a field in our DFT code, 4 runs (100 to 101 atoms): 29 to 36 s each on one H100."]}